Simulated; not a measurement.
{"formula": "CaLa2VO6", "space_group": "P2_1/c", "property": "lattice thermal conductivity", "of": {"temperature_K": 600}, "method": {"name": "the phonons' Boltzmann equation with three-phonon, four-phonon and isotope scattering but none by spins, and wave-like tunnelling between branches, on forces from r²SCAN+U", "program": "The DFT code, phono3py 4.13 and FourPhonon 1.3, with our own scripts for the force constants", "known_error": "Our test against measurement left out runs that failed such a check."}, "notes": ["The crystal is taken as perfectly ordered, and any mixing of its elements on one kind of site, as in a solid solution, would usually lower the conductivity, and greatly if their masses differ widely.", "The forces are those of the ferromagnetic state that was calculated, at 0 K. Heat that the spins carry is left out, and so is their scattering of phonons. That scattering would lower the lattice's part, above all where the spins are disordered. In our test at 300 K, MnF₂, MnO and MnTe, and NiO and Fe₂O₃ with a U, came out at 0.7 to 1.4 times their measured conductivities, but Cr₂O₃ at 3.4 times.", "Wavevectors q are in the reciprocal axes of the conventional cell.", "The remaining notes are on the crystal's structure and ground state.", "r²SCAN+U can choose the wrong magnetic order, or give one to a crystal that really has none.", "A U can give moments to a compound with one d electron that really has none, as it does the metal SrVO₃, and VO₂, whose ions really pair."], "caution": "Some of these results are doubtful; see the notes after them.", "structure": {"cell": {"a": 5.637, "b": 5.831, "c": 9.848, "beta": 124.14}, "sites": [["Ca", "2a", 0, 0, 0], ["La", "4e", 0.2615, 0.0524, 0.7503], ["V", "2d", 0.5, 0, 0.5], ["O", "4e", 0.165, 0.0407, 0.2699], ["O", "4e", 0.2751, 0.6778, 0.0469], ["O", "4e", 0.3808, 0.2186, 0.062]], "relaxed_in": "r²SCAN+U (U = 1 eV on V)", "starting_structure": "a calculated one from the Alexandria database"}, "values": {"conductivity_W_per_m_K": null}, "ground_state": {"method": "r²SCAN+U", "program": "dft", "energy_above_hull_meV_per_atom": 25, "magnetic_order": "ferromagnetic", "kind_of_order_is_decided_in_this_method": false}, "notes_on_the_results": {"notes": ["The conductivity isn't settled, since the fitted force constants miss the cubic forces by 25.5%, where the limit is 25%. That is a failure of the fit, which in a magnet or a metal can come of the electrons changing their state as the atoms move.", "The solution itself came to 1.94 W/(m K), as a mean over directions. That and the figures below may be far off, and count as no values. The force constants were fitted to the forces in 70 randomly displaced supercells, with Born charges found by perturbation theory with PBEsol+U, on the crystal as relaxed in that, with a U of 2.4 eV on V.", "By direction, the solution came to 2.10 W/(m K) along a, 1.81 along b and 2.03 along c, and its principal values are 1.81, 1.87 and 2.13. The lowest lies along b.", "The heat capacity is 2.93 MJ/(m³ K). In displacements as large as classical thermal motion's, the cubic forces are 21% of the harmonic ones. The strongest bonds set that figure, which says little of a loosely held atom. Over all the modes, most of which carry little heat, the phonons' widths are on average 7.0% of their frequencies. Four-phonon collisions make 9% of the scattering of those that carry the heat.", "Half of the heat is carried by phonons below 50 cm⁻¹, and nine tenths below 246, in a spectrum that reaches 677. Half is carried by free paths of over 18 nm, in modes that hold 0.35% of the heat capacity. Half is carried by phonons that are faster than 3.0 km/s, and half by those that live longer than 4.6 ps. These medians follow whichever modes still carry the heat, so more scattering can raise them.", "By frequency, in steps of 50 cm⁻¹ from zero, the shares of the heat are 50, 30, 5, 3, 3, 2, 2 and 1%, with 5% above 400. By branch, counted from the lowest at each wavevector, the first 6 carry 22, 25, 27, 2, 1 and 1%, and the other 54 together 22%.", "These are the 8 modes with the largest shares of the heat on this mesh of 315 wavevectors, each with its number of equivalent wavevectors, its frequency, speed and lifetime, and their joint share: branch 3 at q = (1/9, 0, −1/5), ×2, 49 cm⁻¹, 6.3 km/s, 9.1 ps, 4.7%; branch 3 at q = (1/9, 0, 0), ×2, 48 cm⁻¹, 5.7 km/s, 10 ps, 4.5%; branch 3 at q = (0, 0, 1/5), ×2, 49 cm⁻¹, 5.8 km/s, 9.2 ps, 4.2%; branch 3 at q = (0, 1/7, 0), ×2, 47 cm⁻¹, 5.2 km/s, 7.8 ps, 3.3%; branch 2 at q = (1/9, 0, −1/5), ×2, 28 cm⁻¹, 3.7 km/s, 16 ps, 2.9%; branch 3 at q = (1/9, 1/7, −1/5), ×4, 67 cm⁻¹, 5.3 km/s, 4.3 ps, 2.9%; branch 3 at q = (0, 1/7, 1/5), ×4, 68 cm⁻¹, 4.9 km/s, 4.7 ps, 2.7%; branch 1 at q = (0, 0, 1/5), ×2, 27 cm⁻¹, 3.5 km/s, 14 ps, 2.5%. The modes nearest Γ also stand for the longer waves that the mesh misses, so their shares, and those of the lowest frequencies, depend on the mesh.", "It would be 6% higher without four-phonon scattering, the same with one isotope of each element, and the same by relaxation times, which treat every collision as resisting the flow. Tunnelling between modes gives 35% of it, or 0.68 W/(m K), which is left out of the shares of the heat above. Our own correction for the longest sound waves, which phono3py's mesh samples poorly, gives 13% of the conductivity. In grains of 100 nm, whose walls scatter every phonon, it is 1.69 W/(m K), or 87% as much. That includes 0.68 W/(m K) of tunnelling, which was calculated again with the walls' scattering added to the modes' widths. Of the heat in those grains, tunnelling aside, half is carried below 59 cm⁻¹ and nine tenths below 295, and the lowest three branches carry 69%. With tunnelling, the conductivity within such a grain is 1.82 W/(m K) along a, 1.61 along b and 1.74 along c. Tunnelling isn't calculated again for the mean values without four-phonon scattering and with one isotope of each element, but is held at 0.68 W/(m K).", "By the fitted force constants, the lowest optical mode at Γ is 86 cm⁻¹, with 89% of its kinetic energy on La; and the lowest mode of the waves that double the cell, at q = (0, 0, 1/2), is 63 cm⁻¹, moving the atoms mostly along a, with 68% of its kinetic energy on La and 19% on O. A mode can be low because its atoms are heavy, so these shares needn't show which atom is held most loosely.", "At 600 K its phonons are strongly damped. Heat then also shifts their frequencies, which is left out, and can change the value by a third or more.", "A separate calculation of its harmonic spectrum, by frozen waves, found no imaginary mode at its own wavevectors.", "The remaining notes are on the crystal's structure and ground state.", "The magnetic order is undecided, since the lowest states are too close to rank with confidence.", "The gap depends on the order: in r²SCAN+U and on the same k-points, another state, with opposed spins and no net moment, has a gap that is 0.20 eV wider."]}, "run_times": {"this_property": ["Drawing of randomly displaced supercells: 2 s on 4 vCPUs (AMD EPYC).", "r²SCAN+U single point, 74 runs (spin-polarised): from 38 s (60 atoms, 6 k-points) to 6.3 min (100 atoms, 6 k-points) on 16 vCPUs, summing to 2.5 h.", "PBEsol+U single point, 4 runs (20 atoms, spin-polarised): from 13 s (24 k-points, light settings) to 28 s (36 k-points) on 4 vCPUs (AMD EPYC), summing to 76 s.", "PBEsol+U single point (20 atoms, 150 k-points, spin-polarised): 21 s on 16 vCPUs (AMD EPYC).", "PBEsol+U search for the lowest filling of the orbitals, 2 runs (20 atoms, 12 k-points, spin-polarised, light settings): 13 s to 2.3 min each on 4 vCPUs (AMD EPYC).", "PBEsol+U relaxation (20 atoms, 36 k-points, spin-polarised, 6 steps): 15 s on 16 vCPUs (Intel Xeon).", "PBEsol+U single point with band energies, 2 runs (20 atoms, 150 k-points, spin-polarised): 15 s (bands at 20 k-points) and 28 s (bands at 98 k-points) on 16 vCPUs (AMD EPYC).", "PBEsol+U DFPT permittivity and Born charges with their ground state (20 atoms, 96 k-points, further k-points of its own for the field's response, spin-polarised): 1.9 min on 16 vCPUs (AMD EPYC).", "phono3py and FourPhonon, phonon Boltzmann transport with three-phonon scattering and randomly sampled four-phonon processes, after a fit of force constants to given forces (20 atoms, 315 three-phonon q-points): 6.5 min on 16 vCPUs (AMD EPYC).", "Together these used 43 vCPU-hours."]}}